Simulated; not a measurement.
{"formula": "Ti4Fe2Si5", "space_group": "Ibam", "property": "band gap", "method": {"name": "HSE06, without phonons or spin–orbit coupling", "program": "dft", "known_error": "In our tests HSE06 closed several narrow gaps, of up to 0.3 eV, and an optical one of 0.75 eV. A zero can also be false where the real crystal has a lower symmetry."}, "notes": ["The remaining notes are on the crystal's structure and ground state.", "r²SCAN puts the magnetic metals Cr, Fe and Co too low in energy beside many of their compounds, so one that has been made can seem unstable, most of all where that element is among its competing phases.", "r²SCAN can give a metal moments that are too large, or that the real one lacks, and can choose the wrong order."], "structure": {"cell": {"a": 7.738, "b": 15.907, "c": 4.881}, "sites": [["Ti", "8j", 0.1097, 0.1409, 0], ["Ti", "8j", 0.2451, 0.4366, 0], ["Fe", "8g", 0, 0.3078, 0.25], ["Si", "4a", 0, 0, 0.25], ["Si", "8j", 0.0827, 0.5687, 0], ["Si", "8j", 0.2007, 0.7831, 0]], "relaxed_in": "r²SCAN", "starting_structure": "a calculated one from the Alexandria database"}, "values": {"band_gap_eV": 0.0}, "ground_state": {"method": "r²SCAN", "program": "dft", "energy_above_hull_meV_per_atom": 44, "band_gap_eV": 0.0, "magnetic_order": "antiferromagnetic"}, "run_times": {"this_property": ["HSE06 single point with band energies (22 atoms, 48 k-points, bands at 10 k-points, spin-polarised): 4.7 min on 16 vCPUs (Intel Xeon).", "HSE06 single point (22 atoms, 48 k-points, spin-polarised): 3.2 min on 16 vCPUs (Intel Xeon).", "Together these used 2.1 vCPU-hours."]}}